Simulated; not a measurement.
{"title": "Next cycle's ligand exchange, on α-cristobalite SiO₂(101) with 4.9 single silanols per nm²: first GeCl₄ binds at O–H and loses Cl as HCl; then H₂O replaces the grafted group's Cl with OH, releasing HCl (three times); and in this step AlMe₃ monomer binds at the grafted group's O–H and loses Me as CH₄", "sort": "next cycle's ligand exchange", "process": "Steps of this sort occur in a precursor's half-cycle of atomic layer deposition. These molecules and this surface are one of many combinations that were calculated for comparison, and need not be a working process.", "equation": "Ge–O–H* + AlMe₃ → Ge–O–AlMe₂* + CH₄", "notation": "A star marks what is bound to the surface. The atoms before a grafted atom count the surface's hydrogens that its ligands have taken, and it may be bonded to more. Me is methyl. AlMe₃ arrives as a monomer. Such compounds can form dimers or chains, and the energies leave out what it takes to part those.", "surface": "α-cristobalite SiO₂(101) with 4.9 single silanols per nm², carrying the product of O–H* + GeCl₄ → O–GeCl₃* + HCl, and then of O–GeCl₃* + H₂O → O–GeCl₂(OH)* + HCl, and then of O–GeCl₂(OH)* + H₂O → O–GeCl(OH)₂* + HCl, and then of O–GeCl(OH)₂* + H₂O → O–Ge(OH)₃* + HCl. Its Ge atom is bonded to one O of the face's own", "molecules": ["GeCl₄, germanium tetrachloride", "H₂O, water", "AlMe₃, trimethylaluminium (TMA)", "CH₄, methane"], "series": [{"series": "on α-cristobalite SiO₂(101) with 4.9 single silanols per nm²: first GeCl₄ binds at O–H and loses Cl as HCl; then H₂O replaces the grafted group's Cl with OH, releasing HCl (three times); and in this step MMe₃ binds at the grafted group's O–H and loses Me as CH₄", "what_changes": "the central atom M", "here": "Al (monomer)"}, {"series": "on α-cristobalite SiO₂(101) with 4.9 single silanols per nm², at a grafted M–OH: AlMe₃ monomer binds at O–H and loses Me as CH₄", "what_changes": "the hydroxide or amide that is grafted beneath", "here": "Ge(OH)₃"}], "method": {"slab": "The slab was cut from the bulk crystal, with two sheets of tetrahedra. Its lowest layers are held at the bulk's places, and their cut bonds are capped with H. Its top was annealed with the learned potential PET-MAD-S 1.6, and r²SCAN+rVV10 then chose among several forms. The cell has r²SCAN+rVV10's own lattice constants. For this record DFT relaxed all but the 40 held atoms of the slab's 118 (GeSi₃₂H₁₈O₆₇), in a periodic cell of 12.86 by 12.86 Å at 99° (1.63 nm²) that is 27.5 Å high. Any DFT that went into making the slab beforehand, as for its lattice constants, was done in our DFT code, another plane-wave PAW code.", "dft": "Plane-wave PAW DFT in VASP 6.6.1, with a cutoff of 500 eV, the Γ point alone, Gaussian smearing of 0.01 eV and a dipole correction. Each gas is one molecule in a box, at the same cutoff. The PAW datasets are VASP's Al, C_GW_new, Ge_d, H_GW, O_GW_new and Si, whose projectors are applied in real space on slabs. Structures were converged on r²SCAN+rVV10's own forces, to 0.03 eV/Å unless a doubt says otherwise, by our optimiser, in which a learned potential only chooses the next point. Each energy is then a single point from a fresh start, with its total moment held at a whole number. Where a closed shell on a slab had orbitals that polarise easily, or a narrow gap, a start with opposed moments was tried too, and a triplet if that won, if the gap was narrow or, in r²SCAN+rVV10, if one atom had filled and empty levels close together. A molecule with a small gap was tried at other total moments. Other methods began from r²SCAN+rVV10's moments, and on a slab kept an open shell's total. The lowest state is given, and that search can miss a lower one. The values in HSE06-D3(BJ), rev-vdW-DF2 and RPBE are such single points on r²SCAN+rVV10's structures, and not those methods' own minima or saddles. RPBE has no dispersion term, so can put a state that dispersion binds, as it does a large adsorbed molecule, far too high. Short launches in RPBE start each run, seed its spins, and print the charges of r²SCAN+rVV10's orbitals, which they then hold still. Their energies and forces, of which VASP can warn, aren't used.", "search": "Paths were searched with the potential PET-MAD (PET-MAD-S 1.6, learned from r²SCAN without spin), with D3(BJ) added. From 8 choices of reacting atoms it relaxed 224 poses with the bonds half made, tried to climb from 32 of them to saddles, and drove the bonds from 20 other starts, and found 48 paths, repeats included. The choices were of these sorts: at an OH bonded to one Ge, with that group's own hydrogen; at an OH bonded to one Ge, with the proton of a neighbour, an OH bonded to one Ge. A second learned potential made 181 further searches for saddles and relaxed 200 poses of the adsorbed gas. The path that is given began as the second potential's proposal. 7 of the lowest paths were then tried in DFT. The record gives one that runs downhill from the gas if there is one, and otherwise the lowest, preferring those without side reactions. Each saddle has a negative curvature in DFT, and was followed down on both sides. A lower path, or another reaction altogether, may exist. Any barrier between the gas and the path's start wasn't searched for in DFT.", "clusters": "A value “on a cluster” is the slab's in HSE06-D3(BJ), plus the named method's less HSE06-D3(BJ)'s on C3H13AlGeO2, which is cut from each structure around the reacting atoms, with H on its 2 cut bonds. A gas is its own cluster. Those runs are PySCF's, all-electron and scalar-relativistic (X2C), with density fitting and no counterpoise correction. The functionals are in x2c-TZVPPall with added diffuse functions, and the VV10 and rVV10 terms are evaluated on densities that were converged without them. CCSD(T) is on restricted Hartree–Fock orbitals in x2c-TZVPPall, with a frozen core, and without the empty natural orbitals that MP2 and HSE06 hardly fill. MP2 adds those orbitals and the step to x2c-QZVPPall with diffuse functions, without extrapolating. Whatever the cluster leaves out, such as most of a molecule's binding by dispersion, stays the hybrid's. As a test of the cut, the change from r²SCAN+rVV10 to HSE06-D3(BJ) in the barrier differs by 0.04 eV between cluster and slab, or 7% of that value. In six other cases, ωB97M-V's values on a cluster lay a mean 0.07 eV (6%) from its values on the whole slab in our DFT code, mostly binding more, and 0.19 eV (25%) for one adsorption.", "zero_point_terms": "They are harmonic, from the vibrations of 16 atoms at and around the reacting bonds, with all the others held. Each is for r²SCAN+rVV10's own states, and needn't suit a method whose value is between others. DFT's are from central differences of 0.03 Å, which soften the turning of an X–H, so that a free H₂'s or HF's reads up to about 200i cm⁻¹. "}, "known_errors": ["This sort of step missed our check against measurements. Against 4 measured apparent activation energies, of silanes with silica's OH and of water with Al–CH₃, with zero-point terms added, r²SCAN+rVV10 was off by 0.27 eV on average (31% of their mean size), and too low in 2. On the same structures the error was 0.26 eV (30%) in HSE06-D3(BJ), 0.28 eV (33%) in rev-vdW-DF2, 0.48 eV (56%) in RPBE. Of 5 differences over 0.3 eV between those cases, r²SCAN+rVV10 had the right sign in 3, and was off by 0.45 eV (55%) on average. One reference was measured in supercritical CO₂, and one is our slope through two measured rates. No barrier of a metal precursor, or on a nitride, was checked. As a rough test of energies, one molecule's ligand exchanges in r²SCAN+rVV10 released this share of a whole cycle's measured heat, which includes the film's condensation: 72% for Al₂O₃. These checks, and any counts of repeated searches, are from calculations in our DFT code, another code. On our DFT code's structures for 81 cases, VASP's barriers and energies differed from that code's by a mean 0.016 eV in r²SCAN+rVV10 (1.4% of their mean size), by 0.009 eV or less in HSE06-D3(BJ) and RPBE (under 1%), and by 0.031 eV in rev-vdW-DF2 (3%). In the 38 quickest of 64 cases that were repeated whole, r²SCAN+rVV10's values differed by a median 0.013 eV (1%). But three of those searches ended with another path or site, and had values up to fourfold, or 1.5 eV, apart.", "In 97 random steps of this kind, searched with one potential, a second search with twice the tries found a path more than 0.1 eV lower, or one with no barrier, in 16, where barriers averaged 0.9 eV. Three slower ones hadn't ended, and neither search can find a mechanism that wasn't among its routes.", "In our DFT code, a finer k-mesh moved barriers and reaction energies by under 0.01 eV on average (under 1%), and by 0.17 eV at most.", "Energies are electronic ones, extrapolated to no smearing, with no zero-point, thermal or entropy terms and no spin–orbit coupling. They hold for this slab and coverage, and the slab's size wasn't varied for this case."], "reacting_bonds": {"site_and_mechanism": "at an OH bonded to one Ge, with that group's own hydrogen", "bonds_to_form": ["H116–C120", "Al119–O115"], "bonds_to_break": ["O115–H116", "Al119–C120"]}, "outcome": "One saddle was found on the path.", "values": [{"quantity": "barrier", "definition": "The energy of the saddle less that of the adsorbed complex. The path itself starts 0.05 eV above the latter, and no barrier between those two was calculated.", "eV": {"r²SCAN+rVV10": 0.53, "CCSD(T) on a cluster": 0.66, "HSE06-D3(BJ)": 0.53, "rev-vdW-DF2": 0.49, "RPBE": 0.53, "ωB97M-V on a cluster": 0.64}, "agreement": "The slab's 3 methods with dispersion span 0.04 eV, or 8% of r²SCAN+rVV10's value.", "zero_point_term_to_add_eV": {"r²SCAN+rVV10": -0.08}}, {"quantity": "saddle's energy from the gas", "definition": "The energy of the saddle less that of the reactants apart. It's negative where the saddle lies below the gas's level.", "eV": {"r²SCAN+rVV10": -0.72, "CCSD(T) on a cluster": -0.56, "HSE06-D3(BJ)": -0.65, "rev-vdW-DF2": -0.57, "RPBE": 0.21, "ωB97M-V on a cluster": -0.56}, "agreement": "The slab's 3 methods with dispersion agree on the sign, and span 0.15 eV, or 21% of r²SCAN+rVV10's value. RPBE, without dispersion, has the opposite sign to r²SCAN+rVV10.", "zero_point_term_to_add_eV": {"r²SCAN+rVV10": -0.01}}, {"quantity": "reverse barrier", "definition": "The energy of the saddle less that of the path's end.", "eV": {"r²SCAN+rVV10": 1.61, "CCSD(T) on a cluster": 1.78, "HSE06-D3(BJ)": 1.6, "rev-vdW-DF2": 1.57, "RPBE": 1.54, "ωB97M-V on a cluster": 1.74}, "agreement": "The slab's 3 methods with dispersion span 0.04 eV, or 2% of r²SCAN+rVV10's value.", "zero_point_term_to_add_eV": {"r²SCAN+rVV10": -0.11}}, {"quantity": "adsorption energy", "definition": "The energy of the adsorbed complex less that of the reactants apart. It's negative where the gas binds, before it reacts. Only places near the reacting sites were searched.", "eV": {"r²SCAN+rVV10": -1.24, "CCSD(T) on a cluster": -1.22, "HSE06-D3(BJ)": -1.18, "rev-vdW-DF2": -1.06, "RPBE": -0.31, "ωB97M-V on a cluster": -1.2}, "agreement": "The slab's 3 methods with dispersion agree on the sign, and span 0.18 eV, or 15% of r²SCAN+rVV10's value. RPBE, without dispersion, has the same sign as r²SCAN+rVV10.", "zero_point_term_to_add_eV": {"r²SCAN+rVV10": 0.07}}, {"quantity": "reaction energy", "definition": "The energy of the products apart less that of the reactants apart. It's negative where the step releases energy. The surface after was relaxed from this path's end, and may not be in its lowest form.", "eV": {"r²SCAN+rVV10": -2.0, "CCSD(T) on a cluster": -2.08, "HSE06-D3(BJ)": -1.96, "rev-vdW-DF2": -1.89, "RPBE": -1.54, "ωB97M-V on a cluster": -2.02}, "agreement": "The slab's 3 methods with dispersion agree on the sign, and span 0.11 eV, or 6% of r²SCAN+rVV10's value. RPBE, without dispersion, has the same sign as r²SCAN+rVV10.", "zero_point_term_to_add_eV": {"r²SCAN+rVV10": 0.05}}, {"quantity": "reaction energy to the lowest product found", "definition": "The same equation's energy, to the lowest product of a separate search over sites and conformers, which a learned potential proposed and DFT relaxed. No path to that product was calculated. This case's series take this value. Its route or site, before it relaxed: at an OH bonded to one Ge, with that group's own hydrogen. In it O113 is bonded to Ge112 and Al119; Al119 is bonded to O113, C128, C124 and O105.", "eV": {"r²SCAN+rVV10": -2.67, "HSE06-D3(BJ)": -2.54, "rev-vdW-DF2": -2.46, "RPBE": -1.88}, "agreement": "The slab's 3 methods with dispersion agree on the sign, and span 0.21 eV, or 8% of r²SCAN+rVV10's value. RPBE, without dispersion, has the same sign as r²SCAN+rVV10."}, {"quantity": "reaction energy before anything leaves", "definition": "The energy of the path's end less that of the reactants apart.", "eV": {"r²SCAN+rVV10": -2.33, "CCSD(T) on a cluster": -2.34, "HSE06-D3(BJ)": -2.25, "rev-vdW-DF2": -2.14, "RPBE": -1.33, "ωB97M-V on a cluster": -2.3}, "agreement": "The slab's 3 methods with dispersion agree on the sign, and span 0.19 eV, or 8% of r²SCAN+rVV10's value. RPBE, without dispersion, has the same sign as r²SCAN+rVV10.", "zero_point_term_to_add_eV": {"r²SCAN+rVV10": 0.1}}, {"quantity": "desorption energy of what leaves", "definition": "The energy of the products apart less that of the path's end. It includes the surface's relaxation afterwards, and no barrier to it was searched for.", "eV": {"r²SCAN+rVV10": 0.32, "CCSD(T) on a cluster": 0.26, "HSE06-D3(BJ)": 0.29, "rev-vdW-DF2": 0.25, "RPBE": -0.22, "ωB97M-V on a cluster": 0.29}, "agreement": "The slab's 3 methods with dispersion agree on the sign, and span 0.07 eV, or 22% of r²SCAN+rVV10's value. RPBE, without dispersion, has the opposite sign to r²SCAN+rVV10.", "zero_point_term_to_add_eV": {"r²SCAN+rVV10": -0.05}}], "rate_constants": {"about": "log₁₀ of rates in s⁻¹ over one saddle at one site, by harmonic transition-state theory. Each takes its method's energies, and r²SCAN+rVV10's quantum vibrations of the atoms that the zero-point terms cover, with those under 50 cm⁻¹ raised to that. The spread is that of the methods with dispersion. It isn't the whole error, since tunnelling, other paths, anharmonic motion and the other atoms' entropy are left out. None is given where a barrier is too low for the theory, or from a molecule that the method binds by under 3kT. They haven't been checked against measurements, and aren't rates of growth or etching.", "tables": [{"of": "From the gas over the saddle. It's for a free site and an ideal gas at 1 Torr, and holds while adsorbed molecules mostly desorb again. None is given where they would mostly fill the site.", "rates": [{"celsius": 400, "log10_per_second": {"r²SCAN+rVV10": null, "CCSD(T) on a cluster": 4.4, "HSE06-D3(BJ)": null, "rev-vdW-DF2": 4.5, "RPBE": -1.4, "ωB97M-V on a cluster": 4.4}}]}, {"of": "From the adsorbed complex over the saddle. The molecule can desorb instead, so this doesn't rank gases by how readily they react.", "rates": [{"celsius": 100, "log10_per_second": {"r²SCAN+rVV10": 7.2, "CCSD(T) on a cluster": 5.4, "HSE06-D3(BJ)": 7.1, "rev-vdW-DF2": 7.6, "RPBE": 7.2, "ωB97M-V on a cluster": 5.7}, "spread_in_decades": 2.2}, {"celsius": 200, "log10_per_second": {"r²SCAN+rVV10": 8.4, "CCSD(T) on a cluster": 7.0, "HSE06-D3(BJ)": 8.4, "rev-vdW-DF2": 8.8, "RPBE": 8.4, "ωB97M-V on a cluster": 7.3}, "spread_in_decades": 1.8}, {"celsius": 300, "log10_per_second": {"r²SCAN+rVV10": 9.3, "CCSD(T) on a cluster": 8.1, "HSE06-D3(BJ)": 9.3, "rev-vdW-DF2": 9.6, "RPBE": 9.3, "ωB97M-V on a cluster": 8.3}, "spread_in_decades": 1.5}, {"celsius": 400, "log10_per_second": {"r²SCAN+rVV10": 9.9, "CCSD(T) on a cluster": 8.9, "HSE06-D3(BJ)": 9.8, "rev-vdW-DF2": 10.1, "RPBE": 9.9, "ωB97M-V on a cluster": 9.0}, "spread_in_decades": 1.2}]}, {"of": "Backwards from the path's end over the saddle. The molecule can desorb instead, so this doesn't rank gases by how readily they react.", "rates": [{"celsius": 100, "log10_per_second": {"r²SCAN+rVV10": -8.4, "CCSD(T) on a cluster": -10.8, "HSE06-D3(BJ)": -8.3, "rev-vdW-DF2": -7.9, "RPBE": null, "ωB97M-V on a cluster": -10.3}, "spread_in_decades": 2.9}, {"celsius": 200, "log10_per_second": {"r²SCAN+rVV10": -4.2, "CCSD(T) on a cluster": -6.1, "HSE06-D3(BJ)": -4.1, "rev-vdW-DF2": -3.8, "RPBE": null, "ωB97M-V on a cluster": -5.7}, "spread_in_decades": 2.3}, {"celsius": 300, "log10_per_second": {"r²SCAN+rVV10": -1.5, "CCSD(T) on a cluster": -3.0, "HSE06-D3(BJ)": -1.4, "rev-vdW-DF2": -1.1, "RPBE": null, "ωB97M-V on a cluster": -2.7}, "spread_in_decades": 1.9}, {"celsius": 400, "log10_per_second": {"r²SCAN+rVV10": 0.5, "CCSD(T) on a cluster": -0.8, "HSE06-D3(BJ)": 0.5, "rev-vdW-DF2": 0.8, "RPBE": null, "ωB97M-V on a cluster": -0.5}, "spread_in_decades": 1.6}]}]}, "notes": ["HSE06-D3(BJ)'s exact exchange is on VASP's coarser grid (PRECFOCK = Fast). "], "states": {"about": "All of these are r²SCAN+rVV10's, unless a key names another method. An atom's number is its place in the cell, and a bonded neighbour is any atom within about 1.3 times the sum of the covalent radii, which at a saddle can be a mere contact. Energies count from the surface before the step, with any arriving gas far away. An imaginary wavenumber is from DFT's curvature along a direction that the optimiser's model gave, so its size is roughly a lower limit. Stiff vibrations are the harmonic ones above 1300 cm⁻¹, of the atoms around the reacting bonds alone. A slab's gap and edges are those of the whole thin slab at its k-points, surface states and underside included, so they aren't the material's own. Where a molecule has no bound empty level, its LUMO is a state of its box. The dipole is the whole cell's, and is positive where its positive end is on top. Bader's charges are from VASP's smooth valence density, in basins that critic2 found, and in tests lay up to 0.23 e from those of our DFT code (about 6% of Si's, and 10% of H's). ", "in_order": [{"state": "the surface before the step", "is": "a minimum", "lengths_Å": {"O115–H116": 0.96}, "stiff_vibrations_per_cm": [3807], "bonded_neighbours_Å": {"O115": "H116 0.96, Ge112 1.74", "H116": "O115 0.96"}, "bader_charges_e": {"O115": -1.24, "H116": 0.65}, "gap_eV": {"r²SCAN+rVV10": 6.47, "HSE06-D3(BJ)": 7.57}, "band_edges_from_the_vacuum_eV": {"r²SCAN+rVV10": {"highest_filled": -8.07, "lowest_empty": -1.61}, "HSE06-D3(BJ)": {"highest_filled": -9.0, "lowest_empty": -1.44}}, "dipole_e_Å": 0.05}, {"state": "the arriving gas", "is": "a molecule of AlC₃H₉", "lengths_Å": {"Al119–C120": 1.95}, "bonded_neighbours_Å": {"Al119": "C124 1.95, C120 1.95, C128 1.95", "C120": "H123 1.09, H122 1.10, H121 1.10, Al119 1.95"}, "bader_charges_e": {"Al119": 2.25, "C120": -0.64}, "homo_lumo_gap_eV": {"r²SCAN+rVV10": 5.73, "HSE06-D3(BJ)": 6.39}}, {"state": "the adsorbed complex", "is": "a minimum off the path, the lowest that was found with the gas whole, which may lie at another site", "energy_eV": -1.24, "lengths_Å": {"Al119–C120": 2.0, "Al119–O117": 1.94, "Al119–H118": 2.49}, "bonded_neighbours_Å": {"O117": "H118 1.00, Ge112 1.79, Al119 1.94", "H118": "O117 1.00", "Al119": "O117 1.94, C128 1.98, C124 1.99, C120 2.00", "C120": "H121 1.10, H122 1.10, H123 1.10, Al119 2.00"}, "bader_charges_e": {"O117": -1.42, "H118": 0.72, "Al119": 2.32, "C120": -0.51, "sum over the atoms from the gas": 0.05}, "gap_eV": {"r²SCAN+rVV10": 4.39, "HSE06-D3(BJ)": 5.27}, "dipole_e_Å": -0.2, "other_bonds_since_the_reactants": "O117–Al119 formed"}, {"state": "the path's start", "is": "a minimum", "energy_eV": -1.2, "lengths_Å": {"H116–C120": 3.67, "Al119–O115": 2.0, "O115–H116": 0.97, "Al119–C120": 1.96}}, {"state": "the saddle", "is": "a saddle", "energy_eV": -0.72, "lengths_Å": {"H116–C120": 1.56, "Al119–O115": 1.92, "O115–H116": 1.14, "Al119–C120": 2.08}, "angles_deg": {"O115–H116–C120": 153, "Al119–C120–H116": 58, "H116–O115–Al119": 67, "C120–Al119–O115": 82}, "imaginary_wavenumber_per_cm": 881, "bonded_neighbours_Å": {"O115": "H116 1.14, Ge112 1.76, Al119 1.92", "H116": "O115 1.14, Al119 1.81", "Al119": "H116 1.81, O115 1.92, C124 1.94, C128 1.97, C120 2.08", "C120": "H123 1.09, H122 1.10, H121 1.10, Al119 2.08"}, "bader_charges_e": {"O115": -1.35, "H116": 0.53, "Al119": 2.32, "C120": -0.67}, "gap_eV": {"r²SCAN+rVV10": 4.78, "HSE06-D3(BJ)": 5.63}, "dipole_e_Å": -0.15}, {"state": "the path's end", "is": "a minimum", "energy_eV": -2.33, "lengths_Å": {"H116–C120": 1.09, "Al119–O115": 1.72, "O115–H116": 2.55, "Al119–C120": 2.76}, "bonded_neighbours_Å": {"O115": "Ge112 1.71, Al119 1.72", "H116": "C120 1.09", "Al119": "O115 1.72, C124 1.94, C128 1.96", "C120": "H123 1.09, H122 1.09, H116 1.09, H121 1.10"}, "bader_charges_e": {"O115": -1.42, "H116": -0.02, "Al119": 2.31, "C120": -0.04}, "gap_eV": {"r²SCAN+rVV10": 5.28, "HSE06-D3(BJ)": 6.1}, "dipole_e_Å": 0.0}, {"state": "the surface after the step", "is": "a minimum", "lengths_Å": {"Al119–O115": 1.71}, "bonded_neighbours_Å": {"O115": "Al119 1.71, Ge112 1.72", "Al119": "O115 1.71, C124 1.93, C128 1.95"}, "bader_charges_e": {"O115": -1.43, "Al119": 2.3}, "gap_eV": {"r²SCAN+rVV10": 5.4, "HSE06-D3(BJ)": 6.2}, "band_edges_from_the_vacuum_eV": {"r²SCAN+rVV10": {"highest_filled": -7.02, "lowest_empty": -1.63}, "HSE06-D3(BJ)": {"highest_filled": -7.64, "lowest_empty": -1.44}}, "dipole_e_Å": 0.1}, {"state": "the leaving gas", "is": "a molecule of CH₄", "lengths_Å": {"H116–C120": 1.09}, "bonded_neighbours_Å": {"H116": "C120 1.09", "C120": "H123 1.09, H121 1.09, H116 1.09, H122 1.09"}, "bader_charges_e": {"H116": 0.01, "C120": 0.01}, "homo_lumo_gap_eV": {"r²SCAN+rVV10": 9.67, "HSE06-D3(BJ)": 10.15}}]}, "structures": {"about": "Positions in Å of the reacting groups and the atoms that hold them, with the vacuum along +z. The slab is periodic in its plane, so two bonded atoms may be printed a cell apart. The minima and saddles are r²SCAN+rVV10's.", "the path's start": "Ge112 1.17 11.94 15.31; O115 1.03 10.71 16.60; H116 0.85 11.07 17.48; Al119 0.88 8.72 16.56; C120 -0.72 8.44 15.46; H121 -1.05 7.40 15.49; H122 -0.57 8.68 14.40; H123 -1.58 9.04 15.79; C124 0.74 8.49 18.51; H125 -0.19 8.90 18.92; H126 1.57 8.95 19.07; H127 0.75 7.43 18.79; C128 2.62 8.26 15.71; H129 2.66 7.18 15.48; H130 2.69 8.81 14.77; H131 3.48 8.51 16.34", "the saddle": "Ge112 1.01 11.86 15.36; O115 0.57 10.59 16.49; H116 -0.17 9.83 16.06; Al119 1.11 8.77 16.78; C120 -0.66 8.38 15.77; H121 -0.39 7.31 15.75; H122 -0.85 8.63 14.72; H123 -1.61 8.43 16.30; C124 1.05 8.32 18.67; H125 0.13 8.66 19.15; H126 1.89 8.77 19.22; H127 1.12 7.24 18.84; C128 2.72 8.38 15.71; H129 2.78 7.31 15.50; H130 2.67 8.92 14.75; H131 3.62 8.69 16.25", "the path's end": "Ge112 1.08 11.89 15.41; O115 0.92 10.78 16.71; H116 -0.98 9.23 15.99; Al119 1.21 9.10 16.95; C120 -0.94 8.31 15.41; H121 0.02 7.78 15.47; H122 -1.11 8.57 14.37; H123 -1.72 7.64 15.77; C124 0.48 8.35 18.58; H125 -0.52 8.75 18.80; H126 1.11 8.60 19.44; H127 0.41 7.26 18.55; C128 2.64 8.32 15.87; H129 2.58 7.23 15.79; H130 2.60 8.76 14.87; H131 3.61 8.58 16.32"}, "run_times": ["search for the lowest product with the learned potential PET-MAD and D3(BJ), 5 runs (117 to 131 atoms): 473 to 948 s each on 16 vCPUs (AMD EPYC, Intel Xeon).", "first guesses at the step's saddles with the learned potential PET-MAD and D3(BJ), 5 runs (117 to 131 atoms): 321 to 588 s each on 16 vCPUs (AMD EPYC, Intel Xeon).", "relaxations with a learned potential, and not DFT, 6 runs (115 to 131 atoms): 29 to 55 s each on one shared H100.", "checks of the proposed structures with the learned potential PET-MAD and D3(BJ), 6 runs (117 to 131 atoms): 31 to 441 s each on 8 vCPUs (AMD EPYC, Intel Xeon).", "search for the step's paths with the learned potential PET-MAD and D3(BJ) (131 atoms): 6,032 s on 16 vCPUs (AMD EPYC).", "searches for saddles and their ends with a learned potential, and not DFT, 3 runs (131 atoms): 38 to 331 s each on one shared H100.", "single points of a molecule or a capped cluster in HSE06-D3(BJ), ωB97M-V, r²SCAN+rVV10, in a triple-zeta basis, in PySCF, 7 runs (5 to 20 atoms): 11 to 148 s each on 8 vCPUs (AMD EPYC).", "CCSD(T) of a molecule or a capped cluster in a triple-zeta basis, with MP2 in a quadruple-zeta one, in PySCF, 3 runs (5 to 13 atoms): 7 to 125 s each on 8 vCPUs (AMD EPYC).", "CCSD(T) of a molecule or a capped cluster in a triple-zeta basis, with MP2 in a quadruple-zeta one, in PySCF, 4 runs (15 to 20 atoms): 178 to 816 s each on 16 vCPUs (AMD EPYC, Intel Xeon)."]}